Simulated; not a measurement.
{"material": "P-31m Ta₂N(10-10) on I4/mcm Hf₂Si(101)", "family": "joints between two conductors", "design": {"substrate": "Hf2Si", "film": "Ta2N", "fit": 1}, "method": "One abrupt interface between two stoichiometric slabs in vacuum, at 0 K, with the film strained to the substrate. Indices are on the axes of each space group's standard setting. Each crystal was relaxed beforehand in r²SCAN+rVV10 in VASP. The learned potential PET-MAD ranked its faces and endings, and with D3 chose the arrangement, and but for magnetic metals and some other magnets set the film's thinning and inner displacements and each slab's far face, which DFT holds as they are. r²SCAN+rVV10 in our DFT code (PAW, 480 eV, dipole correction) relaxed up to 6 Å on each side of the interface, and the same atoms of each slab alone, for up to three pairs of endings. The values are those of the pair with the highest work of separation less the cost of its two cuts, which is the potential's less what the bare slabs gain in DFT.", "check_against_measurements": {"summary": "The works were compared with published values for 30 pairs. The 6 pairs of solid elements, whose values rest on estimated surface energies, were 0.27 J/m² off (root mean square), but the 24 of a metal on a carbide, nitride or boride, mostly measured as liquid drops and then raised by 28% (the median by which the solid metals' calculated surface energies exceed their liquids' measured surface tensions), were 1.3 J/m² too high on average, and their differences hardly beat predicting none (1.15 against 1.26 J/m²). The work functions of 41 faces, nearly all of elements, were 0.31 eV off, and 0.11 eV too low on average. Works between other compounds, and the distance, are unchecked. About a fifth of the library was added after this comparison: most of its magnets, ordered alloys and semimetals, every crystal of over 24 atoms, and those with Pr, Nd or a noble gas.", "properties": {"work of separation": {"bar": "missed, with an error in a change of 1.18 J/m², against a bar of 0.45 and 1.44 for predicting no change", "least_change_taken_as_resolved": "1.45 J/m²"}, "contact potential": {"bar": "missed, with an error in a change of 0.41 eV, against a bar of 0.30 and 0.82 for predicting no change", "least_change_taken_as_resolved": "0.45 eV"}}}, "warnings": ["Nothing tests how far the two crystals would react in time, or whether this interface could be grown. Other faces, endings or oxygen contents can give very different values."], "caution": "Some of these results are doubtful; see the notes after them.", "substrate": {"formula": "Hf2Si", "space_group": "I4/mcm", "lattice_lengths_A": [6.538, 6.538, 5.157], "face": "(101)", "cells_in_the_ending": 1, "outer_planes_before_relaxing": "Hf, Si at 0.4 Å, Hf at 0.8 Å, Hf at 2.0 Å", "on_the_relaxed_bare_face": "each element's outermost atom lies at a depth of 0.0 Å for Hf and 0.2 Å for Si", "bare_work_function_eV": 3.5}, "film": {"formula": "Ta2N", "space_group": "P-31m", "lattice_lengths_A": [5.279, 5.279, 4.923], "face": "(10-10)", "cells_in_the_ending": 1, "outer_planes_before_relaxing": "Ta₂N, Ta₂N at 1.5 Å", "on_the_relaxed_bare_face": "each element's outermost atom lies at a depth of 0.0 Å for N and 0.1 Å for Ta", "note": "The lattice lengths are the unstrained crystal's, and the bare levels the strained film's.", "bare_work_function_eV": 4.23}, "fit": "4 cells of Ta₂N(10-10) on 4 of Hf₂Si(101), with [1-210] along [1-1-1], in 108.9 Å² and 180 atoms; the film is strained by +4.6% and +0.2% in the plane and −2.2% along its normal", "values": {"work_of_separation_J_per_m2": 4.08, "shortest_distance_across_A": 2.2, "contact_potential_eV": 0.73}, "standard_errors": {}, "definitions": {"work_of_separation_J_per_m2": "The energy to part the interface into two relaxed slabs, with the film still strained.", "shortest_distance_across_A": "The shortest distance between an atom of the substrate and one of the film.", "contact_potential_eV": "The film's work function less the substrate's, on the bare faces that join."}, "search": ["the learned potential PET-MAD, with D3's dispersion, relaxed 32 placings, and has a work of separation of 4.38 J/m² for this one", "Hf₂Si ends, before relaxing and in one cell of its face, in Hf, Si at 0.4 Å, Hf at 0.8 Å, Hf at 2.0 Å", "Ta₂N ends, before relaxing and in one cell of its face, in Ta₂N, Ta₂N at 1.5 Å"], "other_endings": [], "bonding": "shortest distance across 2.20 Å (N–Hf, the film's atom first); contacts within 1.17 times their covalent radii and 0.7 Å of both atoms' shortest: N–Hf 6.4 per nm² at 2.20–2.55 Å, Ta–Si 6.4 per nm² at 2.57–2.76 Å, Ta–Hf 11.9 per nm² at 2.75–3.43 Å", "structure": {"cell_A": [[5.293, 0.0, 0.0], [-0.27, 20.569, 0.0], [0.0, 0.0, 38.4]], "symbols": "Hf Si Hf Hf Si Hf Hf Si Hf Hf Si Hf Hf Si Hf Hf Si Hf Hf Si Hf Hf Si Hf Hf Si Hf Hf Si Hf Hf Si Hf Hf Si Hf Hf Si Hf Hf Si Hf Hf Si Hf Hf Si Hf Hf Si Hf Hf Si Hf Hf Si Hf Hf Si Hf Hf Si Hf Hf Si Hf Hf Si Hf Hf Si Hf Ta Ta N Ta Ta N Ta Ta N Ta Ta N Ta Ta N Ta Ta N Ta Ta N Ta Ta N Ta Ta N Ta Ta N Ta Ta N Ta Ta N Ta Ta N Ta Ta N Ta Ta N Ta Ta N Ta Ta N Ta Ta N Ta Ta N Ta Ta N Ta Ta N Ta Ta N Ta Ta N Ta Ta N Ta Ta N Ta Ta N Ta Ta N Ta Ta N Ta Ta N Ta Ta N Ta Ta N Ta Ta N Ta Ta N Ta Ta N Ta Ta N Ta Ta N", "substrate_atoms": 72, "positions_from_the_learned_potential_A": [[4.27, 4.7, 7.09], [0.4, 0.24, 7.24], [1.69, 2.63, 7.8], [4.28, 2.05, 8.95], [0.37, 4.44, 9.38], [1.77, 0.08, 9.73], [1.75, 2.68, 11.01], [4.4, 3.45, 11.39], [4.52, 0.69, 11.79], [1.82, 0.08, 13.12], [3.22, 2.46, 13.47], [0.56, 3.24, 13.85], [4.73, 0.69, 15.16], [2.07, 1.46, 15.55], [3.38, 3.94, 15.88], [0.69, 3.31, 17.28], [1.04, 0.41, 17.55], [3.72, 1.46, 17.85], [0.24, 9.84, 7.09], [1.66, 5.38, 7.24], [2.94, 7.78, 7.8], [0.24, 7.19, 8.95], [1.63, 9.58, 9.38], [3.03, 5.22, 9.73], [3.0, 7.82, 11.01], [0.36, 8.59, 11.39], [0.48, 5.84, 11.79], [3.01, 5.22, 13.08], [4.35, 7.62, 13.45], [1.69, 8.39, 13.81], [0.45, 5.89, 15.13], [3.06, 6.68, 15.51], [4.25, 9.11, 15.86], [1.49, 8.52, 17.25], [1.88, 5.69, 17.48], [4.49, 6.58, 17.91], [1.49, 14.99, 7.09], [2.91, 10.52, 7.24], [4.2, 12.92, 7.8], [1.49, 12.34, 8.95], [2.88, 14.72, 9.38], [4.28, 10.36, 9.73], [4.26, 12.96, 11.01], [1.61, 13.73, 11.39], [1.74, 10.98, 11.79], [4.22, 10.33, 12.99], [0.3, 12.71, 13.29], [2.92, 13.53, 13.72], [1.52, 10.99, 15.0], [4.17, 11.75, 15.32], [0.28, 14.09, 15.47], [2.8, 13.59, 16.82], [2.6, 10.94, 17.41], [5.12, 11.9, 17.86], [2.75, 20.13, 7.09], [4.17, 15.66, 7.24], [0.16, 18.06, 7.8], [2.75, 17.48, 8.95], [4.14, 19.87, 9.38], [0.24, 15.5, 9.73], [0.22, 18.11, 11.01], [2.87, 18.88, 11.39], [2.99, 16.12, 11.79], [0.24, 15.55, 12.96], [1.66, 17.9, 13.47], [4.32, 18.66, 13.84], [3.07, 16.12, 15.06], [0.44, 16.85, 15.45], [2.0, 19.19, 15.96], [4.63, 18.44, 17.31], [3.1, 16.19, 17.7], [0.49, 15.16, 18.01], [1.61, 7.13, 31.17], [3.48, 9.23, 31.17], [-0.1, 8.18, 31.31], [0.79, 9.52, 29.85], [4.31, 6.84, 29.84], [2.58, 5.61, 29.97], [3.39, 9.47, 28.38], [1.7, 6.89, 28.38], [-0.1, 8.18, 28.36], [4.33, 6.89, 26.85], [0.76, 9.47, 26.85], [2.55, 8.18, 26.86], [3.43, 9.49, 25.38], [1.66, 6.87, 25.38], [-0.07, 5.61, 25.38], [0.78, 9.5, 23.85], [4.34, 6.9, 23.89], [2.56, 8.2, 23.88], [1.7, 6.82, 22.45], [3.46, 9.41, 22.3], [-0.02, 8.2, 22.34], [0.89, 9.49, 20.75], [4.43, 6.77, 20.92], [2.59, 5.49, 20.89], [3.71, 9.39, 19.24], [1.88, 7.01, 19.66], [0.09, 8.07, 19.31], [1.54, 12.28, 31.17], [3.41, 14.37, 31.17], [-0.17, 13.32, 31.31], [0.72, 14.66, 29.85], [4.24, 11.99, 29.84], [2.52, 10.75, 29.97], [3.32, 14.61, 28.38], [1.63, 12.03, 28.38], [-0.17, 13.33, 28.36], [4.27, 12.04, 26.85], [0.69, 14.61, 26.85], [2.48, 13.32, 26.86], [3.36, 14.63, 25.38], [1.59, 12.02, 25.38], [-0.13, 10.76, 25.38], [0.72, 14.61, 23.93], [4.3, 12.04, 23.9], [2.5, 13.31, 23.9], [1.73, 11.94, 22.43], [3.39, 14.66, 22.46], [-0.07, 13.32, 22.43], [0.79, 14.69, 21.0], [4.46, 11.98, 20.94], [2.7, 10.69, 20.8], [3.42, 14.5, 19.64], [1.94, 12.28, 19.58], [0.02, 13.4, 19.5], [1.47, 17.42, 31.17], [3.35, 19.51, 31.17], [-0.24, 18.46, 31.31], [0.65, 19.8, 29.85], [4.17, 17.13, 29.84], [2.45, 15.9, 29.97], [3.25, 19.76, 28.38], [1.56, 17.18, 28.38], [-0.24, 18.47, 28.36], [4.2, 17.18, 26.85], [0.62, 19.75, 26.85], [2.41, 18.47, 26.86], [3.3, 19.77, 25.38], [1.52, 17.16, 25.38], [-0.2, 15.9, 25.38], [0.59, 19.74, 23.93], [4.19, 17.16, 23.91], [2.4, 18.45, 23.92], [1.54, 17.21, 22.4], [3.2, 19.78, 22.45], [5.0, 18.46, 22.41], [0.5, 19.8, 20.96], [4.19, 17.2, 20.85], [2.46, 15.99, 20.92], [3.15, 19.69, 19.56], [1.52, 17.45, 19.46], [4.99, 18.59, 19.46], [1.68, 1.99, 31.17], [3.55, 4.09, 31.17], [-0.04, 3.04, 31.31], [0.85, 4.38, 29.85], [4.37, 1.7, 29.84], [2.65, 0.47, 29.97], [3.46, 4.33, 28.38], [1.77, 1.75, 28.38], [-0.03, 3.04, 28.36], [4.4, 1.75, 26.85], [0.82, 4.33, 26.85], [2.61, 3.04, 26.86], [3.5, 4.35, 25.38], [1.73, 1.73, 25.38], [0.0, 0.47, 25.38], [0.79, 4.35, 23.87], [4.37, 1.75, 23.92], [2.59, 3.07, 23.91], [1.66, 1.76, 22.48], [3.42, 4.3, 22.35], [5.2, 3.08, 22.37], [0.71, 4.33, 20.72], [4.26, 1.71, 20.94], [2.53, 0.45, 21.0], [3.35, 4.2, 19.25], [1.56, 1.79, 19.66], [5.05, 2.88, 19.28]], "relaxed_positions_A": [[4.27, 4.7, 7.09], [0.4, 0.24, 7.24], [1.69, 2.63, 7.8], [4.28, 2.05, 8.95], [0.37, 4.44, 9.38], [1.77, 0.08, 9.73], [1.75, 2.68, 11.01], [4.4, 3.45, 11.39], [4.52, 0.69, 11.79], [1.81, 0.07, 13.13], [3.2, 2.46, 13.47], [0.56, 3.24, 13.84], [4.7, 0.7, 15.13], [2.06, 1.46, 15.56], [3.39, 3.92, 15.88], [0.69, 3.29, 17.31], [1.04, 0.36, 17.57], [3.73, 1.45, 17.86], [0.24, 9.84, 7.09], [1.66, 5.38, 7.24], [2.94, 7.78, 7.8], [0.24, 7.19, 8.95], [1.63, 9.58, 9.38], [3.03, 5.22, 9.73], [3.0, 7.82, 11.01], [0.36, 8.59, 11.39], [0.48, 5.84, 11.79], [3.01, 5.21, 13.11], [4.34, 7.61, 13.45], [1.69, 8.38, 13.81], [0.45, 5.89, 15.11], [3.07, 6.67, 15.52], [4.29, 9.09, 15.85], [1.5, 8.5, 17.25], [1.91, 5.66, 17.48], [4.51, 6.58, 17.93], [1.49, 14.99, 7.09], [2.91, 10.52, 7.24], [4.2, 12.92, 7.8], [1.49, 12.34, 8.95], [2.88, 14.72, 9.38], [4.28, 10.36, 9.73], [4.26, 12.96, 11.01], [1.61, 13.73, 11.39], [1.74, 10.98, 11.79], [4.21, 10.32, 13.02], [0.28, 12.7, 13.31], [2.92, 13.52, 13.73], [1.52, 10.99, 15.02], [4.17, 11.75, 15.34], [0.27, 14.08, 15.51], [2.77, 13.55, 16.82], [2.61, 10.9, 17.44], [5.11, 11.92, 17.87], [2.75, 20.13, 7.09], [4.17, 15.66, 7.24], [0.16, 18.06, 7.8], [2.75, 17.48, 8.95], [4.14, 19.87, 9.38], [0.24, 15.5, 9.73], [0.22, 18.11, 11.01], [2.87, 18.88, 11.39], [2.99, 16.12, 11.79], [0.24, 15.53, 12.99], [1.63, 17.89, 13.46], [4.29, 18.67, 13.83], [3.05, 16.12, 15.04], [0.42, 16.87, 15.45], [2.0, 19.19, 15.95], [4.62, 18.43, 17.34], [3.09, 16.18, 17.71], [0.44, 15.15, 18.05], [1.61, 7.12, 31.22], [3.49, 9.21, 31.22], [-0.1, 8.16, 31.36], [0.79, 9.5, 29.9], [4.31, 6.83, 29.89], [2.59, 5.59, 30.02], [3.39, 9.45, 28.43], [1.7, 6.87, 28.43], [-0.1, 8.16, 28.4], [4.34, 6.88, 26.9], [0.76, 9.45, 26.9], [2.55, 8.16, 26.91], [3.44, 9.47, 25.43], [1.66, 6.86, 25.43], [-0.06, 5.59, 25.43], [0.79, 9.47, 23.89], [4.34, 6.87, 23.91], [2.56, 8.18, 23.91], [1.71, 6.81, 22.46], [3.47, 9.39, 22.33], [-0.01, 8.17, 22.38], [0.9, 9.44, 20.8], [4.44, 6.76, 20.93], [2.58, 5.46, 20.89], [3.7, 9.36, 19.28], [1.89, 7.0, 19.67], [0.09, 8.08, 19.33], [1.55, 12.26, 31.22], [3.42, 14.35, 31.22], [-0.17, 13.3, 31.36], [0.72, 14.64, 29.9], [4.24, 11.97, 29.89], [2.52, 10.74, 30.02], [3.33, 14.6, 28.43], [1.64, 12.02, 28.43], [-0.17, 13.31, 28.4], [4.27, 12.02, 26.9], [0.69, 14.59, 26.9], [2.48, 13.31, 26.91], [3.37, 14.61, 25.43], [1.6, 12.0, 25.43], [-0.13, 10.74, 25.43], [0.74, 14.59, 23.96], [4.29, 12.02, 23.93], [2.51, 13.29, 23.93], [1.71, 11.92, 22.46], [3.4, 14.64, 22.49], [-0.09, 13.3, 22.46], [0.76, 14.67, 21.02], [4.45, 11.97, 20.96], [2.67, 10.67, 20.82], [3.39, 14.49, 19.65], [1.93, 12.28, 19.59], [-0.01, 13.39, 19.52], [1.48, 17.4, 31.22], [3.35, 19.49, 31.22], [-0.23, 18.44, 31.36], [0.66, 19.78, 29.9], [4.18, 17.11, 29.89], [2.45, 15.88, 30.02], [3.26, 19.74, 28.43], [1.57, 17.16, 28.43], [-0.23, 18.45, 28.4], [4.2, 17.16, 26.9], [0.63, 19.73, 26.9], [2.42, 18.45, 26.91], [3.3, 19.76, 25.43], [1.53, 17.14, 25.43], [-0.2, 15.88, 25.43], [0.61, 19.72, 23.96], [4.18, 17.14, 23.94], [2.4, 18.44, 23.96], [1.54, 17.18, 22.43], [3.21, 19.76, 22.48], [5.01, 18.44, 22.46], [0.5, 19.79, 20.99], [4.2, 17.19, 20.9], [2.46, 15.98, 20.93], [3.18, 19.69, 19.58], [1.52, 17.4, 19.49], [5.0, 18.56, 19.51], [1.68, 1.97, 31.22], [3.55, 4.07, 31.22], [-0.03, 3.02, 31.36], [0.86, 4.36, 29.9], [4.38, 1.68, 29.89], [2.65, 0.45, 30.02], [3.46, 4.31, 28.43], [1.77, 1.73, 28.43], [-0.03, 3.02, 28.4], [4.4, 1.73, 26.9], [0.83, 4.31, 26.9], [2.62, 3.02, 26.91], [3.5, 4.33, 25.43], [1.73, 1.71, 25.43], [0.01, 0.45, 25.43], [0.81, 4.34, 23.9], [4.37, 1.72, 23.93], [2.59, 3.05, 23.94], [1.67, 1.74, 22.5], [3.43, 4.28, 22.38], [5.21, 3.05, 22.41], [0.73, 4.29, 20.8], [4.27, 1.7, 20.96], [2.53, 0.42, 21.0], [3.35, 4.16, 19.3], [1.56, 1.78, 19.67], [5.06, 2.88, 19.31]], "largest_force_eV_per_A": 0.063}, "notes_on_the_results": {"warnings": ["The joined cell has rearranged, moving an atom of Hf in Hf₂Si by 2.0 Å, and another search could end elsewhere."]}, "run_times": ["structure search with the learned potential PET-MAD and D3 (180 atoms): 229 s on 16 vCPUs (AMD EPYC).", "r²SCAN+rVV10 relaxation of a slab in our DFT code, 3 runs (72 to 180 atoms): 353 to 1,556 s each on 16 vCPUs (Intel Xeon).", "r²SCAN+rVV10 single point of a slab in our DFT code (180 atoms): 508 s on 60 vCPUs (Intel Xeon).", "r²SCAN+rVV10 single point of a slab in our DFT code, 2 runs (72 to 108 atoms): 121 to 183 s each on 16 vCPUs (Intel Xeon)."]}